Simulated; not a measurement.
{"formula": "Sr2ScOsO6", "space_group": "P2_1/c", "property": "relaxed structure and formation energy", "method": {"name": "r²SCAN", "program": "dft", "known_error": "On oxides and halides in our tests, it missed measured formation enthalpies by 0.07 eV per atom and volumes by 1% on average. Its competing phases and elements may have used any of our builds. Put on one zero, their energies agreed within 0.13 meV per atom in nine of ten, but about one magnetic run in fifty ended in another state."}, "notes": ["A learned potential took the relaxation's first steps, and DFT finished it. No distortion of lower symmetry was looked for, except any that an order of spins or orbitals brings, so the crystal may be unstable against one.", "The values with spin–orbit coupling rest on a further run, with no atom moved and the spins started along c. All the others leave it out.", "The hull is built from a list of measured and predicted phases of these elements, in the same method. Most of those were relaxed by a learned potential and then loosely by DFT, which in a few left the potential's cell as it was.", "In our tests the cohesive energies of 22 transition metals missed by 0.4 eV per atom on average, and a compound carries its elements' errors in proportion.", "A label such as O1 counts that element's sites, in the structure's order.", "The formation energy is relative to fcc Sr (ferromagnetic in r²SCAN, unlike the real metal; the moments lower that metal by about 8 meV per Sr atom), hcp Sc (ferromagnetic in r²SCAN, unlike the real metal; the moments lower that metal by about 40 meV per Sc atom), hcp Os and O₂ molecules.", "The magnetic orders were compared without spin–orbit coupling, which is strong on Os, and can change which is lowest.", "r²SCAN can choose the wrong magnetic order, or give one to a crystal that really has none."], "caution": "Some of these results are doubtful; see the notes after them.", "structure": {"cell": {"a": 5.665, "b": 5.646, "c": 9.781, "beta": 125.31}, "sites": [["Sr", "4e", 0.253, 0.0157, 0.7504], ["Sc", "2a", 0, 0, 0], ["Os", "2d", 0.5, 0, 0.5], ["O", "4e", 0.2079, 0.0055, 0.2575], ["O", "4e", 0.2611, 0.7202, 0.0258], ["O", "4e", 0.3064, 0.2343, 0.0258]], "relaxed_in": "r²SCAN", "before_relaxation": {"source": "a calculated one from the Open Quantum Materials Database", "space_group": "P2_1/c", "cell": {"a": 5.666, "b": 5.646, "c": 9.776, "beta": 125.26}, "sites": [["Sr", "4e", 0.2554, 0.019, 0.7509], ["Sc", "2a", 0, 0, 0], ["Os", "2d", 0.5, 0, 0.5], ["O", "4e", 0.1972, 0.0069, 0.2568], ["O", "4e", 0.2655, 0.7209, 0.0314], ["O", "4e", 0.312, 0.2323, 0.0313]]}}, "values": {"formation_energy_eV_per_atom": -2.792, "energy_above_hull_meV_per_atom": 0, "cohesive_energy_eV_per_atom": 6.07, "band_gap_eV": 0.6, "gap_is_direct": false, "least_direct_gap_eV": 0.92, "density_g_per_cm3": 6.59, "volume_Å3_per_atom": 12.76, "magnetic_order": "antiferromagnetic", "kind_of_order_is_decided_in_this_method": true, "net_moment_μB_per_formula_unit": 0.0, "formation_energy_with_spin_orbit_eV_per_atom": -2.793, "band_gap_with_spin_orbit_eV": 0.54, "dimensions_of_bonding": 3, "is_polar": false, "nearest_neighbours_Å": {"Os–O": 1.96, "Sc–O": 2.07, "Sr–O": 2.57}, "neighbours": {"Sr": "12 O at 2.57 to 3.16 Å [distorted SrO₁₂ cuboctahedron]", "Sc": "6 O (2 at 2.07 and 4 at 2.08 Å) [ScO₆ octahedron]", "Os": "6 O at 1.96 Å [OsO₆ octahedron]", "O1": "1 Os at 1.96 Å, 1 Sc at 2.07 Å (Os–O–Sc 164°) and 4 Sr at 2.57 to 3.10 Å", "O2": "1 Os at 1.96 Å, 1 Sc at 2.08 Å (Os–O–Sc 165°) and 4 Sr at 2.59 to 3.15 Å", "O3": "1 Os at 1.96 Å, 1 Sc at 2.08 Å (Os–O–Sc 164°) and 4 Sr (3 at 2.59 to 2.82 and 1 at 3.16 Å)"}, "shortest_distances_of_other_pairs_Å": {"Sr–Os": 3.38, "Sr–Sc": 3.39, "Sr–Sr": 3.98, "Sc–Os": 3.99}, "lowest_mixture_of_other_formulas": [{"formula": "Sr2OsO5", "space_group": "C2/m", "share_of_atoms": 0.4, "formation_energy_eV_per_atom": -2.281, "structure_is_from": "our own calculations"}, {"formula": "Sr3OsO6", "space_group": "P-1", "share_of_atoms": 0.333, "formation_energy_eV_per_atom": -2.449, "structure_is_by_analogy": true}, {"formula": "Sc2O3", "space_group": "Ia-3", "share_of_atoms": 0.25, "formation_energy_eV_per_atom": -3.857, "structure_is_from": "the Materials Project"}, {"formula": "Os", "share_of_atoms": 0.017}], "energy_above_that_mixture_meV_per_atom": -98}, "notes_on_the_results": {"notes": ["Through its 12 O, Sr shares faces with 6 Sr, 4 Sc and 4 Os, and corners with 12 Sr. Through its 6 O, Sc shares faces with 8 Sr, and corners with 6 Os. Through its 6 O, Os shares faces with 8 Sr, and corners with 6 Sc.", "Another structure of this formula, one from our own calculations in space group I4/m, lies 1 meV per atom above the crystal, which counts as a tie, and has nearly the same volume.", "The relaxed crystal is itself among the listed phases, one from our own calculations.", "The band gap is indirect, from the zone-boundary point k = (0.5, 0.5, −0.5) to the zone-boundary point k = (0, 0, 0.5). The least direct gap lies at the zone-boundary point k = (0, 0, 0.5). Here k is in the reciprocal axes of the conventional cell.", "Without a U, the gap in r²SCAN of a compound with moments on an open d shell can be several times too narrow."]}, "run_times": {"relaxation_and_ground_state": ["The learned potential PET-MAD, first guess at the structure, which DFT may not use (20 atoms): 15 s on 4 vCPUs (Intel Xeon).", "r²SCAN single point, 2 runs (20 atoms): 14 s (36 k-points, spin-polarised) and 16 s (72 k-points, light settings) on 4 vCPUs.", "r²SCAN single point, 14 runs (spin-polarised): from 10 s (20 atoms, 72 k-points, light settings) to 54 s (40 atoms, 36 k-points, light settings) on 16 vCPUs (Intel Xeon), summing to 5.8 min.", "r²SCAN relaxation, 2 runs (20 atoms, 72 k-points, spin-polarised): 25 s (6 steps) and 33 s (4 steps) on 16 vCPUs (Intel Xeon).", "r²SCAN single point with band energies, 4 runs (20 atoms, spin-polarised): from 12 s (60 k-points, bands at 15 k-points) to 59 s (150 k-points, bands at 261 k-points) on 16 vCPUs, summing to 2.7 min.", "r²SCAN+SOC single point with band energies (20 atoms, 60 k-points, bands at 15 k-points): 21 s on 16 vCPUs (AMD EPYC).", "Together these used 2.7 vCPU-hours."]}}